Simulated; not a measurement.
{"formula": "MgIn2Te2Se2", "space_group": "C2", "property": "band gap under pressure", "method": {"name": "r²SCAN+rVV10, from cells of slightly less and more volume with the shape and atoms relaxed, at 0 K", "program": "dft", "known_error": "In our tests of r²SCAN on nine mostly stiff crystals without moments, the gap's dE/d ln V was on average 1.0 eV from the measured one and its dE/dP 7 meV per GPa, though a soft crystal's error per GPa can be many times that."}, "notes": ["The slopes leave out spin–orbit coupling, which can change them.", "The remaining notes are on the crystal's structure and ground state.", "The gap in r²SCAN+rVV10 is typically 20 to 30% too narrow, by our tests.", "With spin–orbit coupling a gap in r²SCAN+rVV10 is usually too narrow, so it needn't be nearer the real one than the gap without."], "caution": "Some of these results are doubtful; see the notes after them.", "structure": {"cell": {"a": 8.548, "b": 11.88, "c": 6.066, "beta": 133.76}, "sites": [["Mg", "2a", 0, 0, 0], ["In", "2a", 0, 0.5098, 0], ["In", "2b", 0, 0.2686, 0.5], ["Te", "4c", 0.225, 0.6492, 0.5089], ["Se", "4c", 0.2443, 0.8795, 0.9829]], "relaxed_in": "r²SCAN+rVV10", "starting_structure": "a calculated one, made by putting other elements into a structure from the Materials Project or the Crystallography Open Database and relaxing it with the learned potential PET-OMat"}, "values": {"gap_slope_with_pressure_meV_per_GPa": 29.1, "gap_slope_with_log_volume_eV": -0.86, "least_direct_gap_slope_with_log_volume_eV": -0.86, "hydrostatic_bulk_modulus_GPa": 29.6}, "ground_state": {"method": "r²SCAN+rVV10", "program": "dft", "energy_above_hull_meV_per_atom": 41, "band_gap_eV": 1.54, "band_gap_with_spin_orbit_eV": 1.41, "magnetic_order": "none"}, "notes_on_the_results": {"notes": ["With 2% less and more volume (steps of 0.02 in ln V), and the shape and atoms relaxed, the pressure changes by +0.62 and −0.56 GPa, which is a bulk modulus of 29.6 GPa. Each 1% of volume changes a by 0.25%, b by 0.31% and c by 0.34%, and the angles too.", "The r²SCAN+rVV10 gap changes by +14 meV when squeezed and by −20 meV when stretched, so dE/d ln V is −0.86 eV and dE/dP is 29.1 meV per GPa.", "The gap stays direct, so the least direct gap has nearly the same slope.", "A slope of under 1 eV in the volume is within the method's error, so even its sign is unsure."]}, "run_times": {"this_property": ["r²SCAN+rVV10 relaxation in a fixed cell, 9 runs (7 atoms, 200 k-points): from 14 s (3 steps) to 22 s (5 steps) on 16 vCPUs (AMD EPYC), summing to 2.7 min.", "r²SCAN+rVV10 single point with band energies, 3 runs (7 atoms, bands at 60 k-points): from 18 s (48 k-points) to 19 s (45 k-points) on 4 vCPUs (AMD EPYC), summing to 56 s.", "Together these used 47 vCPU-minutes."]}}